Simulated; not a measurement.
{"material": "amorphous Ni₃₂Fe₃₀Ta₂₀P₁₈", "nominal_atomic_percent": {"Fe": 30.0, "Ni": 32.0, "P": 18.0, "Ta": 20.0}, "how_its_cells_were_made": "The learned potential PET-OMat-S 1.0 cooled 6 melts of about 100 atoms (starting temperature 2000 to 2400 K) at 22 to 26 K/ps, with its pressure corrected to DFT's, to 45% of their starting temperature, and then to 300 K in a few ps. VASP, in r²SCAN at one k-point, with collinear spin from a ferromagnetic start, then relaxed each glass's atoms and volume at 0 K. So fast a quench leaves more disorder than a real glass has, and the composition may really crystallise or unmix.", "cell": "Number 1 of 6. One cell's values scatter about the glass's.", "atoms_in_the_cell": {"Fe": 30, "Ni": 32, "P": 18, "Ta": 20}, "structure": {"method": "A learned potential's quench, relaxed in r²SCAN by VASP.", "cubic_cell_side_angstrom": 10.759, "positions_angstrom": {"Fe": [[2.41, 10.01, 8.13], [8.67, 2.81, 2.33], [2.42, 8.82, 10.52], [5.44, 6.81, 7.49], [4.8, 9.53, 4.43], [0.75, 3.24, 7.78], [7.01, 10.61, 4.94], [10.33, 9.15, 7.39], [4.74, 1.0, 3.29], [6.08, 2.09, 9.89], [0.62, 0.59, 6.95], [7.16, 4.73, 3.09], [2.01, 1.42, 9.02], [0.32, 2.72, 4.98], [3.95, 1.55, 0.73], [5.99, 6.09, 1.55], [0.37, 3.33, 2.28], [2.15, 7.59, 1.78], [7.8, 9.31, 7.24], [4.25, 1.28, 7.65], [7.86, 7.24, 0.33], [0.03, 5.08, 4.11], [0.18, 7.29, 3.1], [8.81, 6.52, 4.3], [4.7, 7.23, 5.29], [8.86, 0.06, 2.43], [2.05, 4.13, 5.86], [0.24, 7.23, 5.78], [3.1, 10.7, 5.8], [1.06, 5.44, 1.51]], "Ni": [[7.02, 8.14, 5.25], [2.42, 8.91, 3.93], [5.61, 6.3, 9.89], [1.26, 7.92, 8.67], [9.24, 0.32, 8.61], [9.49, 2.22, 6.85], [1.14, 0.25, 4.34], [7.71, 6.03, 8.39], [5.8, 8.73, 0.29], [6.49, 2.65, 4.64], [9.01, 9.77, 0.4], [0.55, 5.08, 9.44], [3.31, 3.25, 2.13], [7.05, 10.35, 9.52], [8.79, 8.58, 9.22], [4.5, 4.18, 10.64], [8.71, 3.57, 8.74], [4.58, 3.28, 6.09], [9.92, 3.65, 0.18], [6.21, 0.29, 1.05], [8.71, 3.86, 4.64], [8.95, 1.4, 4.49], [4.22, 8.23, 9.04], [4.33, 7.5, 2.93], [1.58, 5.84, 7.39], [2.94, 2.18, 4.43], [0.34, 9.99, 9.81], [3.08, 4.09, 8.28], [10.76, 1.26, 0.7], [10.05, 6.82, 8.22], [3.48, 5.54, 1.59], [2.05, 1.22, 2.26]], "P": [[3.94, 5.39, 6.49], [2.07, 0.24, 0.22], [1.16, 9.36, 5.73], [8.98, 0.19, 6.34], [5.13, 1.04, 5.58], [9.25, 5.64, 9.96], [7.07, 1.13, 3.01], [10.4, 2.05, 9.31], [6.3, 6.77, 3.67], [4.17, 7.45, 0.67], [2.01, 4.04, 3.6], [7.72, 3.43, 6.69], [6.56, 8.18, 8.99], [8.65, 7.26, 6.53], [10.61, 1.3, 3.0], [9.14, 8.29, 2.09], [2.39, 2.02, 6.62], [3.95, 2.49, 9.45]], "Ta": [[6.88, 1.25, 7.5], [2.78, 6.15, 9.78], [5.26, 9.56, 7.04], [6.77, 5.43, 5.75], [9.94, 4.93, 6.6], [1.8, 3.3, 0.02], [5.84, 2.93, 1.81], [9.21, 5.54, 1.87], [9.47, 9.23, 4.54], [2.89, 7.89, 6.77], [10.73, 7.54, 0.11], [4.52, 10.67, 9.73], [5.78, 4.14, 8.23], [4.6, 4.68, 3.88], [8.27, 1.55, 0.04], [6.78, 9.08, 2.65], [2.34, 6.4, 4.29], [3.75, 9.86, 1.86], [0.59, 9.73, 1.99], [7.25, 4.44, 10.75]]}}, "density": {"method": "The volume that VASP's r²SCAN gave after the learned potential's quench.", "known_error": "Against 31 measured amorphous metals it was 3% high on average, and its root-mean-square error in a change was 9%.", "g_per_cm3": 10.3}}